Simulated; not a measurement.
{"formula": "Ba4GeO", "space_group": "C2/c", "property": "Bader charges", "method": {"name": "r²SCAN, with Bader's analysis of the density", "program": "our DFT code", "known_error": "In our tests on over 100 crystals, our DFT code's and VASP's mean charges of an element differed by 0.01 e in the median, and by about 0.3 e at most, in perchlorates, where our DFT code's match a calculation with all the electrons."}, "notes": ["A Bader charge is not an oxidation state: in a salt it's usually smaller, and in an alloy it also counts how the atoms share the space.", "Our own script averages the atoms' charges, and gives any maximum of the density on a bond between two like atoms of a non-metal or metalloid to those atoms.", "The remaining notes are on the crystal's structure and ground state.", "r²SCAN can give a metal moments that are too large, or that the real one lacks, and can choose the wrong order."], "caution": "Some of these results are doubtful; see the notes after them.", "values": {"mean_charges_e": null}, "structure": {"cell": {"a": 9.324, "b": 15.484, "c": 8.638, "beta": 121.5}, "sites": [["Ba", "8f", 0.1482, 0.2329, 0.1396], ["Ba", "8f", 0.205, 0.0446, 0.5117], ["Ge", "4e", 0, 0.8726, 0.25], ["O", "4e", 0, 0.1353, 0.25]], "relaxed_in": "r²SCAN", "starting_structure": "a calculated one from the Alexandria database"}, "ground_state": {"method": "r²SCAN", "program": "our DFT code", "energy_above_hull_meV_per_atom": 78, "magnetic_order": "ferromagnetic", "kind_of_order_is_decided_in_this_method": false}, "notes_on_the_results": {"notes": ["A run for this analysis departs from the ground state's: a moment differs by 1.42 μB. So one of the two isn't converged, or they are in different states. For that reason its figures, which follow, don't count as the crystal's values.", "Bader charges, in e, as each element's mean: Ba +0.92, Ge −2.19 and O −1.48.", "The atoms' regions have mean volumes, in Å³, of: Ba 47.2, Ge 57.6 and O 19.4.", "The remaining notes are on the crystal's structure and ground state.", "The magnetic order is undecided, since no order with opposed spins was tried."]}, "run_times": {"this_property": ["Our DFT code, r²SCAN single point with Bader charges, 2 runs (12 atoms, 192 k-points, spin-polarised): 5.9 to 9.6 min each on 16 vCPUs (AMD EPYC)."]}}